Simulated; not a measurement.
{"formula": "Ba2AgAu4Sn3", "space_group": "P-4m2", "property": "orbital make-up of the electronic states", "method": {"name": "r²SCAN, with Löwdin's projections of the states", "program": "our DFT code", "known_error": "In our tests on 61 crystals, our DFT code and VASP agreed within 0.05 eV on a centre and 1 point on a share nine times in ten, but another choice of orbitals often changes a share by 10 to 60% of itself, and typically moves a centre by 0.1 eV, or by 0.3 for an early metal's d and 0.7 for a metal's p."}, "notes": ["Our DFT code projects the states on free atoms' orbitals, made orthogonal by Löwdin's method, and our own script averages over energy, so counts and shares are approximate.", "A shell's centre is the mean energy of the middle 80% of its filled states, over all its element's atoms, and its marks are the means around their 10% and 90% points. Its count includes its share of the bonds, so a formally empty shell has one too.", "Energies are from the Fermi level, and states are counted down to −12 eV, or −17 for Ba 5p, Sn 5s and Sn 5p. A shell may have gaps between its marks, so its centre is a mean and needn't be a level. Weight in a distant band can pull a mark far out, and the centre too.", "Densities of states are of both spins, and are converged to about 5%, except beside narrow peaks and in dips. Those at the Fermi level are averaged over about 0.1 eV, so beside a steep edge they take in its tail.", "The rest of the states lies in shells that aren't named, such as most elements' outer s, or in no orbital, as between the atoms. Most metals' empty p shells aren't projected on, so their neighbours' counts and shares take in part of that weight.", "The empty d shell of Ba is projected on for the shares, and not for the counts.", "The d shell of Ba is wide enough to take in part of the neighbours' states, so its weight at the Fermi level can be too high.", "These states are calculated without spin–orbit coupling, which would split Au 5d, Ba 5p and Sn 5p."], "structure": {"cell": {"a": 4.853, "c": 10.961}, "sites": [["Ba", "2g", 0, 0.5, 0.25], ["Ag", "1a", 0, 0, 0], ["Au", "1c", 0.5, 0.5, 0.5], ["Au", "1d", 0, 0, 0.5], ["Au", "2g", 0, 0.5, 0.8743], ["Sn", "1b", 0.5, 0.5, 0], ["Sn", "2g", 0, 0.5, 0.6251]], "relaxed_in": "r²SCAN", "starting_structure": "a calculated one from the Alexandria database"}, "values": {"filled_shells": {"Ba 5p": {"electrons_per_atom": 6.0, "centre_eV": -13.71, "lower_mark_eV": -13.8, "upper_mark_eV": -13.4}, "Ag 4d": {"electrons_per_atom": 9.9, "centre_eV": -4.54, "lower_mark_eV": -5.6, "upper_mark_eV": -3.3}, "Au 5d": {"electrons_per_atom": 9.7, "centre_eV": -4.71, "lower_mark_eV": -5.6, "upper_mark_eV": -3.4}, "Sn 5s": {"electrons_per_atom": 1.7, "centre_eV": -7.33, "lower_mark_eV": -9.0, "upper_mark_eV": -2.2}, "Sn 5p": {"electrons_per_atom": 3.3, "centre_eV": -2.7, "lower_mark_eV": -5.8, "upper_mark_eV": -0.4}}, "states_at_the_fermi_level_per_eV_per_atom": 0.39, "mean_states_per_eV_per_atom_in_ranges_from_the_fermi_level": {"−1.5 to 0 eV": 0.46, "−0.3 to 0 eV": 0.4, "0 to 0.3 eV": 0.38, "0 to 1.5 eV": 0.36}, "shares_at_the_fermi_level_percent": {"Sn 5p": 45, "Ba 5d": 25, "Au 5d": 10, "Sn 5s": 3, "Ag 4d": 1, "the rest": 16}, "states_at_the_fermi_level_per_eV_per_atom_of_its_element": {"Ba 5d": 0.49, "Ag 4d": 0.037, "Au 5d": 0.099, "Sn 5s": 0.037, "Sn 5p": 0.6}}, "ground_state": {"method": "r²SCAN", "program": "our DFT code", "energy_above_hull_meV_per_atom": 4, "magnetic_order": "none"}, "notes_on_the_results": {"notes": ["Within 1.5 eV of the Fermi level the density of states, per eV and atom and averaged over about 0.1 eV, is highest (0.58) at −0.45 eV. It stays above half of that from −1.88 to +1.28 eV, which reaches beyond those 1.5 eV. Within 1.5 eV of the Fermi level it is lowest (0.28) at +1.30 eV."]}, "run_times": {"this_property": ["Our DFT code, r²SCAN single point with density of states, 2 runs (10 atoms, 256 k-points, 1,176-point k-mesh for the density of states): 49 to 53 s each on 16 vCPUs (AMD EPYC).", "Of these, the runs added for the analysis of the shells (methods run: r²SCAN) used 13 vCPU-minutes.", "Of these, the runs added for the analysis of the Fermi level (methods run: r²SCAN) used 14 vCPU-minutes.", "A calculation may also rest on runs that weren't added for it."]}}